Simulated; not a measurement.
{"formula": "NaLi2RuH5", "space_group": "Immm", "property": "Mössbauer parameters", "of": {"nucleus": "99Ru"}, "method": {"name": "r²SCAN", "program": "dft", "known_error": "In our tests its isomer shifts missed 11 measured ones by 0.06 mm/s on average, of a range of 1.9."}, "notes": ["The parameters are for atoms at rest. Velocities are for the γ ray of 89.4 keV. The coupling is eQVzz, for the excited level's tabulated quadrupole moment Q of +231 mb (Stone, IAEA, INDC(NDS)-0833, 2021).", "The isomer shift is against Ru metal, from the density at the nucleus by a straight line that is fitted to the measured shifts of 11 sites. Four of those are complex ions, which we calculated in salts of our own choice. We haven't compared this nucleus's calculated couplings with measured ones."], "structure": {"cell": {"a": 3.425, "b": 5.103, "c": 9.325}, "sites": [["Na", "2a", 0, 0, 0], ["Li", "4j", 0.5, 0, 0.286], ["Ru", "2c", 0.5, 0.5, 0], ["H", "2d", 0.5, 0, 0.5], ["H", "8l", 0, 0.2318, 0.3669]], "relaxed_in": "r²SCAN", "starting_structure": "a calculated one from the Alexandria database"}, "values": {"sites": {"Ru": {"isomer_shift_mm_per_s": -0.4, "quadrupole_coupling_mm_per_s": 1.1, "Vzz_1e21_V_per_m2": 14.2, "asymmetry": 0.48, "Vzz_axis": "along a (towards a neighbouring H)"}}}, "ground_state": {"method": "r²SCAN", "program": "dft", "energy_above_hull_meV_per_atom": 32, "magnetic_order": "none"}, "notes_on_the_results": {"notes": ["By Löwdin's projections, Ru's d orbitals hold 7.74 electrons, and dxy + dx²−y² − (dxz + dyz)/2 − dz² is +0.12, with z along the axis of Vzz. These counts move charge from anions to cations, so they compare only between sites with like neighbours, and to about 0.03 electron. A positive imbalance makes Vzz more positive, but uneven p orbitals, which aren't counted, often outweigh it.", "The remaining notes are on the crystal's structure and ground state.", "At its size, the gap in r²SCAN is typically 20 to 40% too narrow, by our tests, and can be under half the real one."]}, "run_times": {"this_property": ["r²SCAN single point with electric field gradients (9 atoms, 480 k-points): 9 s on 4 vCPUs (Intel Xeon).", "r²SCAN single point (9 atoms, 480 k-points): 8 s on 4 vCPUs (Intel Xeon).", "Together these used 68 vCPU-seconds."]}}